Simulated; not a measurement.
{"material": "amorphous In₈₂Zn₁₂Si₆ oxide", "family": "amorphous oxide semiconductors", "design": {"base": "In", "second": "Si", "second_percent": 6, "third": "Zn", "third_percent": 12, "fourth": null, "fourth_percent": 0}, "nominal_atomic_percent": {"In": 33.2, "O": 59.51, "Si": 2.43, "Zn": 4.86}, "method": "One cell of this glass, which learned potentials quenched from the melt and DFT then relaxed. One cell's values scatter about the glass's. Springs kept the hot anions from pairing. So fast a quench leaves more disorder than a real glass has, and the composition may really crystallise or unmix. VASP then calculated the cells in r²SCAN+rVV10 at one k-point, without spin. A cell counts as relaxed if no force is over 0.15 eV/Å. A learned potential proposes how the ions follow a strain or a field, and directions in which it slides are pinned. That can leave one cell's modulus a fifth too high. The moduli are Voigt's averages, an upper bound. Neighbours are counted within 1.32 times the cation's usual distance to its three nearest anions, and their means are over the cations. The mean bond length averages each kind of bond's median. The formation energy is from the elements' crystals and molecules, whose runs had their own cutoff and k-meshes, with no correction. The electrons' responses are plain r²SCAN's. ε∞ is from our DFT code, by perturbation theory on a 3×3×3 mesh, with the cells as VASP had relaxed them. The ions' part of κ is VASP's, with Born charges from a finite field at one k-point. The spectrum is VASP's, of independent electrons on a 3×3×3 mesh, with the empty bands raised by HSE06's shift. Tauc's line is fitted where α is 30,000 to 200,000 per cm, and no gap is given where it ends well below the cells' lowest transitions. The index is at 633 nm, from our DFT code's ε∞, with that spectrum's dispersion.", "check_against_measurements": {"summary": "Against measurements on dense films and bulk glasses of oxides and oxynitrides, this method's mean error, and its root-mean-square error in a change, were: density 1% low and 5% (45 cases); Young's modulus 18% low and 21% (29 cases); index 1% high and 3% (34 cases); dielectric constant κ 3% low and 37% (76 cases); Tauc gap 13% low and 23% (31 cases, and 1 with no value). Over amorphous materials of all sorts, they were 1% high and 2% for 50 bond lengths, and 1% high and 13% for 53 coordination numbers. No formation energy or thermal conductivity was compared. Those cases had ε∞ from VASP's finite field at one k-point, so the index and κ with our DFT code's ε∞ haven't been compared with measurements.", "properties": {"density": {"bar": "met", "least_change_taken_as_resolved": "12%"}, "Young's modulus": {"bar": "missed, with an error in a change of 21% (23% among films), against a bar of 11% and 64% for predicting no change", "least_change_taken_as_resolved": "26%"}, "refractive index": {"bar": "missed, with an error in a change of 4.1% among films, against a bar of 3.5% and 19% for predicting no change", "least_change_taken_as_resolved": "7%"}, "dielectric constant κ": {"bar": "missed, with an error in a change of 37% (45% among films), against a bar of 15% and 90% for predicting no change", "least_change_taken_as_resolved": "57%"}, "mean bond length": {"bar": "missed, with an error in a change of 2.7% among films, against a bar of 2% and 22% for predicting no change", "least_change_taken_as_resolved": "4%"}, "mean coordination number": {"bar": "missed, with an error in a change of 13% (15% among films), against a bar of 10% and 69% for predicting no change", "least_change_taken_as_resolved": "17%"}}}, "atoms_in_the_cell": {"In": 32, "O": 59, "Si": 3, "Zn": 5}, "density_g_per_cm3": 6.39, "youngs_modulus_gpa": 98.342, "mean_coordination": 5.325, "mean_bond_length_angstrom": 2.104, "formation_energy_ev_per_atom": -1.862, "static_dielectric_constant": 15.482, "refractive_index": 2.135, "bulk_modulus_gpa": 102.633, "shear_modulus_gpa": 36.686, "electronic_dielectric_constant": 4.28, "hse06_gap_between_levels_at_gamma_ev": 2.283, "failures": [], "structure_from_the_learned_potential": {"cubic_cell_side_angstrom": 10.953, "positions_angstrom": {"In": [[5.388, 2.374, 2.55], [9.556, 10.262, 9.805], [8.862, 8.102, 1.342], [3.71, 6.317, 7.517], [0.335, 5.792, 0.936], [5.749, 7.516, 2.673], [6.356, 4.028, 8.361], [0.697, 10.414, 1.608], [9.331, 8.855, 6.571], [4.07, 1.886, 7.08], [9.351, 0.157, 4.027], [1.853, 2.825, 1.422], [6.974, 0.596, 8.443], [4.575, 1.141, 10.597], [8.366, 6.539, 9.204], [7.286, 2.686, 5.244], [1.449, 10.241, 5.863], [8.061, 4.622, 1.019], [6.038, 10.177, 5.195], [2.711, 4.166, 9.705], [4.268, 9.761, 8.07], [9.712, 5.42, 6.563], [5.278, 5.021, 4.915], [0.16, 7.892, 4.117], [2.46, 5.786, 3.826], [10.373, 3.616, 3.911], [1.649, 3.974, 6.652], [9.788, 1.581, 7.049], [2.946, 8.534, 10.809], [0.97, 7.615, 8.56], [1.516, 0.607, 9.26], [10.123, 3.569, 9.536]], "O": [[10.511, 1.383, 9.032], [5.727, 5.964, 7.016], [7.798, 2.107, 7.259], [8.66, 10.351, 7.95], [8.526, 4.516, 5.145], [0.57, 4.942, 5.092], [3.364, 2.443, 3.072], [2.204, 7.816, 4.151], [8.376, 4.657, 8.217], [3.188, 8.045, 8.55], [5.397, 0.25, 6.889], [7.892, 0.695, 10.465], [9.596, 5.506, 10.647], [10.655, 3.57, 7.398], [9.282, 2.8, 0.36], [1.582, 6.964, 10.56], [9.57, 4.767, 2.473], [6.354, 3.799, 3.668], [9.484, 7.133, 5.086], [4.872, 7.752, 0.446], [8.199, 8.299, 10.272], [10.498, 10.948, 5.994], [6.882, 2.774, 1.027], [10.063, 6.946, 7.987], [5.28, 8.509, 6.488], [1.263, 1.075, 0.468], [4.446, 5.947, 3.158], [6.859, 5.266, 10.276], [3.627, 2.953, 0.261], [10.604, 7.368, 2.147], [0.03, 9.946, 3.545], [0.573, 9.598, 9.294], [9.299, 2.05, 4.826], [2.594, 0.096, 4.276], [5.77, 10.17, 9.481], [5.443, 2.123, 8.935], [1.841, 5.53, 8.092], [5.49, 3.369, 6.405], [8.388, 0.893, 2.17], [3.258, 10.563, 9.952], [4.455, 5.117, 9.142], [7.033, 9.052, 1.742], [6.578, 6.878, 4.799], [6.325, 1.035, 4.112], [0.59, 8.46, 6.406], [7.528, 6.452, 2.092], [5.164, 0.599, 1.489], [2.479, 2.626, 8.291], [0.885, 2.044, 3.39], [8.078, 9.766, 4.996], [2.502, 2.341, 5.584], [2.401, 9.32, 1.637], [0.924, 3.974, 10.706], [2.673, 0.049, 7.351], [7.689, 7.616, 7.268], [9.872, 9.876, 0.828], [5.079, 9.289, 3.588], [1.548, 4.745, 2.309], [3.312, 5.234, 5.719]], "Si": [[8.147, 1.707, 0.767], [6.401, 7.319, 6.373], [2.345, 1.71, 4.094]], "Zn": [[6.629, 10.758, 2.44], [3.209, 9.318, 3.334], [5.235, 6.128, 10.585], [6.422, 9.037, 10.827], [8.375, 5.984, 3.838]]}}, "structure_relaxed_by_dft": {"cubic_cell_side_angstrom": 10.933, "positions_angstrom": {"In": [[5.374, 2.371, 2.543], [9.539, 10.242, 9.797], [8.861, 8.084, 1.339], [3.711, 6.314, 7.496], [0.335, 5.779, 0.934], [5.747, 7.5, 2.647], [6.346, 4.012, 8.339], [0.711, 10.412, 1.626], [9.324, 8.841, 6.572], [4.054, 1.884, 7.06], [9.336, 0.151, 4.01], [1.852, 2.83, 1.417], [6.953, 0.594, 8.427], [4.558, 1.15, 10.584], [8.341, 6.531, 9.193], [7.269, 2.678, 5.234], [1.452, 10.206, 5.841], [8.041, 4.609, 1.021], [6.027, 10.155, 5.191], [2.701, 4.178, 9.687], [4.25, 9.749, 8.052], [9.69, 5.414, 6.548], [5.28, 5.016, 4.898], [0.167, 7.859, 4.126], [2.462, 5.776, 3.82], [10.345, 3.602, 3.913], [1.643, 3.981, 6.637], [9.767, 1.564, 7.043], [2.949, 8.522, 10.785], [0.969, 7.598, 8.548], [1.511, 0.611, 9.238], [10.101, 3.567, 9.512]], "O": [[10.488, 1.384, 9.029], [5.729, 5.941, 6.996], [7.779, 2.115, 7.257], [8.647, 10.346, 7.934], [8.5, 4.506, 5.135], [0.571, 4.949, 5.065], [3.353, 2.452, 3.074], [2.217, 7.806, 4.157], [8.361, 4.652, 8.195], [3.185, 8.03, 8.54], [5.385, 0.249, 6.873], [7.871, 0.678, 10.446], [9.572, 5.51, 10.633], [10.637, 3.563, 7.372], [9.259, 2.794, 0.348], [1.581, 6.949, 10.548], [9.572, 4.746, 2.456], [6.352, 3.796, 3.645], [9.453, 7.122, 5.085], [4.867, 7.733, 0.457], [8.199, 8.297, 10.253], [10.486, 10.914, 5.992], [6.857, 2.759, 1.016], [10.039, 6.942, 7.977], [5.246, 8.483, 6.475], [1.276, 1.077, 0.469], [4.443, 5.939, 3.143], [6.843, 5.247, 10.258], [3.632, 2.975, 0.269], [10.599, 7.351, 2.156], [0.04, 9.917, 3.555], [0.57, 9.581, 9.271], [9.28, 2.035, 4.828], [2.605, 0.093, 4.265], [5.757, 10.142, 9.453], [5.423, 2.118, 8.916], [1.833, 5.532, 8.078], [5.469, 3.357, 6.38], [8.371, 0.892, 2.172], [3.25, 10.549, 9.93], [4.449, 5.106, 9.112], [7.039, 9.033, 1.742], [6.57, 6.876, 4.784], [6.3, 1.037, 4.11], [0.604, 8.424, 6.398], [7.521, 6.435, 2.081], [5.128, 0.589, 1.494], [2.476, 2.632, 8.279], [0.869, 2.018, 3.375], [8.066, 9.755, 5.005], [2.471, 2.336, 5.578], [2.401, 9.3, 1.629], [0.914, 3.968, 10.681], [2.661, 0.055, 7.33], [7.663, 7.626, 7.273], [9.874, 9.856, 0.839], [5.089, 9.271, 3.577], [1.565, 4.743, 2.296], [3.309, 5.223, 5.707]], "Si": [[8.128, 1.697, 0.764], [6.39, 7.307, 6.361], [2.334, 1.703, 4.086]], "Zn": [[6.589, 10.724, 2.447], [3.222, 9.301, 3.318], [5.214, 6.097, 10.58], [6.416, 9.033, 10.808], [8.362, 5.976, 3.826]]}}, "run_times": ["r²SCAN response to a field in our DFT code, 4 runs (97 to 101 atoms): 27 to 41 s each on one H100."]}